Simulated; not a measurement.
{"formula": "Sr2Cu3Si2", "space_group": "C2/m", "property": "orbital make-up of the electronic states", "method": {"name": "r²SCAN, with Löwdin's projections of the states", "program": "our DFT code", "known_error": "In our tests on 61 crystals, our DFT code and VASP agreed within 0.05 eV on a centre and 1 point on a share nine times in ten, but another choice of orbitals often changes a share by 10 to 60% of itself, and typically moves a centre by 0.1 eV, or by 0.3 for an early metal's d and 0.7 for a metal's p."}, "notes": ["Our DFT code projects the states on free atoms' orbitals, made orthogonal by Löwdin's method, and our own script averages over energy, so counts and shares are approximate.", "A shell's centre is the mean energy of the middle 80% of its filled states, over all its element's atoms, and its marks are the means around their 10% and 90% points. Its count includes its share of the bonds, so a formally empty shell has one too.", "Energies are from the Fermi level, and states are counted down to −12 eV, or −17 for Si 3p. A shell may have gaps between its marks, so its centre is a mean and needn't be a level. Weight in a distant band can pull a mark far out, and the centre too.", "Densities of states are of both spins, and are converged to about 5%, except beside narrow peaks and in dips. Those at the Fermi level are averaged over about 0.1 eV, so beside a steep edge they take in its tail.", "The rest of the states lies in shells that aren't named, such as most elements' outer s, or in no orbital, as between the atoms. Most metals' empty p shells aren't projected on, so their neighbours' counts and shares take in part of that weight.", "The empty d shell of Sr is projected on for the shares, and not for the counts.", "The d shell of Sr is wide enough to take in part of the neighbours' states, so its weight at the Fermi level can be too high."], "caution": "The crystal's structure or ground state is in some doubt; see the notes after the results.", "values": {"filled_shells": {"Cu 3d": {"electrons_per_atom": 9.7, "centre_eV": -3.54, "lower_mark_eV": -4.6, "upper_mark_eV": -2.6}, "Si 3p": {"electrons_per_atom": 3.7, "centre_eV": -3.08, "lower_mark_eV": -6.0, "upper_mark_eV": -0.8}}, "states_at_the_fermi_level_per_eV_per_atom": 0.42, "mean_states_per_eV_per_atom_in_ranges_from_the_fermi_level": {"−1.5 to 0 eV": 0.42, "−0.3 to 0 eV": 0.43, "0 to 0.3 eV": 0.4, "0 to 1.5 eV": 0.44}, "shares_at_the_fermi_level_percent": {"Sr 4d": 46, "Si 3p": 23, "Cu 3d": 10, "the rest": 21}, "states_at_the_fermi_level_per_eV_per_atom_of_its_element": {"Sr 4d": 0.68, "Cu 3d": 0.098, "Si 3p": 0.33}}, "structure": {"cell": {"a": 11.375, "b": 3.981, "c": 7.178, "beta": 122.74}, "sites": [["Sr", "4i", 0.3694, 0, 0.2457], ["Cu", "2a", 0, 0, 0], ["Cu", "4i", 0.1622, 0, 0.415], ["Si", "4i", 0.363, 0, 0.7964]], "relaxed_in": "r²SCAN", "starting_structure": "a calculated one from the Alexandria database"}, "ground_state": {"method": "r²SCAN", "program": "our DFT code", "energy_above_hull_meV_per_atom": 127, "magnetic_order": "none"}, "notes_on_the_results": {"notes": ["Within 1.5 eV of the Fermi level the density of states, per eV and atom and averaged over about 0.1 eV, is highest (0.62) at −1.15 eV. Within 1.5 eV of the Fermi level it is lowest (0.26) at −0.75 eV.", "The remaining notes are on the crystal's structure and ground state.", "The crystal lies 127 meV per atom above another structure of this formula, one from our own calculations in space group R-3m."]}, "run_times": {"this_property": ["Our DFT code, r²SCAN single point with density of states, 2 runs (7 atoms, 10×10×10 k-mesh, 19×19×19 k-mesh for the density of states): 70 to 82 s each on 16 vCPUs.", "Of these, the runs added for the analysis of the shells (methods run: r²SCAN) used 19 vCPU-minutes.", "Of these, the runs added for the analysis of the Fermi level (methods run: r²SCAN) used 22 vCPU-minutes.", "A calculation may also rest on runs that weren't added for it."]}}